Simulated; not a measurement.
{"formula": "Li4Ce3YSe8", "space_group": "R-3m", "property": "refractive index and optical absorption", "method": {"name": "r²SCAN by independent particles, moved to HSE06's gap, without excitons, local fields, phonons or spin–orbit coupling", "program": "dft", "known_error": "We have no test on magnets, and in our tests on 54 other crystals with direct gaps over 1.2 eV, it missed the refractive index measured below the gap by 3% on average."}, "notes": ["Spin–orbit coupling, which is left out, splits a partly filled f shell, and may change the gap and this spectrum markedly.", "The onsets share the error of HSE06's gap. We have no test on such magnets, and in our tests on 44 magnetic insulators of 3d metals HSE06 missed the measured gap by 0.7 eV on average.", "The remaining notes are on the crystal's structure and ground state.", "r²SCAN leaves the 4f electron of trivalent Ce at the Fermi level, which can make an insulator a metal. A partly filled 4f shell has several states in r²SCAN, and a calculation can end in one that is up to 0.1 eV per atom above the lowest.", "Beside the open 4f shell of trivalent Ce, Eu or Yb, the gap in r²SCAN usually opens at the 4f levels, and was 4 to 8 times too narrow in our tests on five oxides.", "r²SCAN can choose the wrong magnetic order, or give one to a crystal that really has none."], "caution": "Some of these results are doubtful; see the notes after them.", "values": {"refractive_index_at_long_wavelengths": 2.29, "electronic_permittivity": 5.25, "refractive_index_at_589_nm": 2.4, "refractive_index_at_589_nm_by_polarisation": {"across c": 2.44, "along c": 2.32}, "birefringence_at_long_wavelengths": 0.094, "birefringence_at_589_nm": 0.121, "abbe_number": null, "onset_of_direct_absorption_at_1_per_μm_eV": 2.52, "onset_above_band_gap_eV": 0.14, "onset_of_direct_absorption_at_10_per_μm_eV": 4.48, "direct_absorption_at_589_nm_per_μm": 0, "efficiency_of_an_ideal_solar_cell_0.5_μm_thick_by_direct_absorption_percent": 9.8}, "structure": {"cell": {"a": 8.409, "c": 19.528}, "sites": [["Li", "3a", 0, 0, 0], ["Li", "9e", 0.5, 0, 0], ["Ce", "9d", 0.5, 0, 0.5], ["Y", "3b", 0, 0, 0.5], ["Se", "6c", 0, 0, 0.2531], ["Se", "18h", 0.1623, 0.8377, 0.5851]], "relaxed_in": "r²SCAN", "starting_structure": "a calculated one from the Alexandria database"}, "ground_state": {"method": "r²SCAN", "program": "dft", "energy_above_hull_meV_per_atom": 7, "magnetic_order": "ferromagnetic", "kind_of_order_is_decided_in_this_method": false}, "notes_on_the_results": {"notes": ["Every transition is moved up by 1.67 eV, which makes the least direct gap 2.38 eV, as in HSE06. That is also its band gap, to within 0.02 eV. The calculated cell is nearly 4 copies of a smaller one, whose bands it folds together, so the least direct gap here may be an indirect gap of that smaller cell.", "The transition across r²SCAN's least direct gap, at Γ in this cell's folded zone, is weak: its Kane energy 2|p|²/m is 0.03 eV, as a mean over polarisations (0.05 across c and 0.00 along c). That is summed over the 2 transitions within about 0.03 eV of the lowest. The first transition at that point whose mean Kane energy is 1 eV or more lies 2.24 eV higher.", "Some polarisation reaches 1 per μm at 2.50 eV, and at 2.58 eV all of them do, a spread of 0.09 eV. By axis, it is first reached at 2.50 eV across c and 2.58 eV along c.", "Up to 9 eV, the mean ε₂, smoothed by 0.1 eV, has peaks of 0.41 at 2.7 eV, 8.1 at 5.5 eV and 11 at 7.8 eV.", "The mean index rises by 0.1306 from 656 to 486 nm, for an Abbe number of 10.7, which doesn't count, since the crystal absorbs at or near those wavelengths.", "Sunlight (AM1.5G) offers 7.8 mA/cm² above the band gap of 2.37 eV, of which a film 500 nm thick on a mirror, with no reflection at its front, absorbs 5.1. With only the radiative loss of a perfect absorber with that gap, a film's efficiency would be 9.8%. That is as uncertain as the absorption near the edge.", "The shift exceeds the gap that it corrects, so the strength of the absorption near the edge is uncertain. Where that absorption is strong, the index is uncertain too, even at long wavelengths. In a magnet one shift for all transitions is crude, and those within an ion's own shell, which colour many such crystals, are missing. r²SCAN misplaces the f levels of Ce, so the transitions from or to them are unreliable.", "The remaining notes are on the crystal's structure and ground state.", "The magnetic order is undecided, since the lowest states are too close to rank with confidence.", "The gap depends on the order: in r²SCAN and on the same k-points, another state, with opposed spins and no net moment, has a gap that is 0.07 eV wider."]}, "run_times": {"this_property": ["HSE06 single point with band energies (16 atoms, 3×3×3 k-mesh, bands at 4 k-points, spin-polarised): 7.4 min on 16 vCPUs (Intel Xeon).", "r²SCAN single point with independent-particle optics, 2 runs (16 atoms, 98 k-points, spin-polarised): 93 s (1 k-point for the optics, 66 empty bands) and 12 min (114 empty bands, k·p interpolation between the k-points) on 16 vCPUs (Intel Xeon).", "Together these used 5.7 vCPU-hours."]}}